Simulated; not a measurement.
{"formula": "Pd", "space_group": "P6_3/mmc", "property": "plasma frequency and Fermi velocity", "method": {"name": "r²SCAN", "program": "The DFT code and BoltzTraP2 26.3.1", "known_error": "In our tests on 28 metals, its plasma frequencies missed the measured ones by 13% in the median and were mostly too high, most of all in the magnets Fe and FeSn, at 1.7 and 2.6 times the measured."}, "notes": ["BoltzTraP2 interpolated the bands from 488 irreducible k-points. The sums over the Fermi surface are at 300 K, without spin–orbit coupling. The plasma frequency is Drude's, unscreened. All electrons are taken to have one mean free path λ, which isn't calculated. Correlations that make electrons heavier are left out.", "These are the figures of the magnetic order that is given, and can change much with that order."], "caution": "The crystal's structure or ground state is in some doubt; see the notes after the results.", "structure": {"cell": {"a": 2.749, "c": 4.594}, "sites": [["Pd", "2c", "1/3", "2/3", 0.25]], "relaxed_in": "r²SCAN", "starting_structure": "a calculated one from the Alexandria database"}, "values": {"plasma_frequency_eV": 6.65, "rms_fermi_velocity_1e5_m_per_s": 4.34, "resistivity_times_mean_free_path_1e-16_ohm_m2": 6.06, "lowest_plasma_frequency_eV": 6.48, "highest_plasma_frequency_eV": 6.99, "resistivity_times_mean_free_path_along_best_axis_1e-16_ohm_m2": 5.94, "resistivity_times_mean_free_path_along_worst_axis_1e-16_ohm_m2": 6.31, "spin_polarisation_of_current_percent": -14}, "measured": ["Measured on Pd (Fm-3m): plasma energy 6.5 eV (crystalline, Drude range up to 0.16 eV, damping 0.16 eV, optical)."], "ground_state": {"method": "r²SCAN", "program": "dft", "energy_above_hull_meV_per_atom": 33, "magnetic_order": "ferromagnetic"}, "notes_on_the_results": {"notes": ["The plasma frequency is 6.48 eV in the ab plane and 6.99 along c, with a root mean square of 6.65.", "The resistivity times λ is 5.94 × 10⁻¹⁶ Ω m² in the ab plane and 6.31 along c, with a harmonic mean of 6.06.", "The mean plasma frequency is 4.37 eV for the majority spin and 5.01 eV for the minority spin, which add in squares. In these sums the two spins have 0.12 and 1.24 states per eV and atom, with root-mean-square velocities of 9.73 and 3.42 × 10⁵ m/s. With one relaxation time, the current's spin polarisation is 14%, in favour of the minority spin.", "The remaining notes are on the crystal's structure and ground state.", "Another structure of this formula, a measured one (COD 9008478) in space group Fm-3m, lies 33 meV per atom below the crystal.", "DFT often gives a metal weak moments that the real one lacks, so this one's may not be real."]}, "run_times": {"this_property": ["r²SCAN single point with band energies, 3 runs (2 atoms, 8,640 k-points, spin-polarised): from 18 s (bands at 198 k-points) to 21 s (bands at 320 k-points) on 4 vCPUs (AMD EPYC), summing to 58 s.", "BoltzTraP2, band interpolation and Boltzmann transport, 2 runs (2 atoms, 11 bands): 25 s (488 irreducible k-points) and 37 s (198 irreducible k-points) on 4 vCPUs (AMD EPYC).", "Together these used 8.0 vCPU-minutes."]}}